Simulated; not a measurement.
{"formula": "ThSi", "space_group": "Pnma", "property": "relaxed structure and ground state", "method": {"name": "rVV10", "program": "VASP 6.6.1", "in_general": "The crystal is relaxed with density functional theory in VASP, a plane-wave PAW code, using rVV10, a nonlocal van der Waals functional, with spin. DFT starts from a learned potential's guess (PET-MAD or PET-OMat) where that lies near the starting structure, and from the starting structure too where the guess goes far. A few collinear magnetic orders are tried wherever a moment survives, and the relaxation keeps the starting symmetry unless such an order lowers it. All this is at 0 K, for perfectly ordered crystals, without zero-point energy, spin–orbit coupling or a Hubbard U. VASP gives the energies, forces and stresses, and our own optimiser moves the atoms and the cell, with the stress corrected for the finite cutoff."}, "notes": ["Thorium has no stable isotope, so this crystal is radioactive."], "structure": {"cell": {"a": 8.008, "b": 4.173, "c": 5.952}, "sites": [["Th", "4c", 0.18, 0.25, 0.1245], ["Si", "4c", 0.0381, 0.25, 0.628]], "relaxed_in": "rVV10", "starting_structure": "a measured one from the Crystallography Open Database", "before_relaxation": {"space_group": "Pnma", "cell": {"a": 7.88, "b": 4.15, "c": 5.89}, "sites": [["Th", "4c", 0.18, 0.25, 0.13], ["Si", "4c", 0.03, 0.25, 0.61]]}}, "values": {"volume_Å3_per_atom": 24.86, "density_g_per_cm3": 8.69, "formation_energy_eV_per_atom": -0.622, "band_gap_eV": 0.0, "magnetic_order": "none"}, "measured": ["Measured at an unlisted temperature: a = 7.880 Å, b = 4.150 Å and c = 5.890 Å (Jacobson et al., Journal of the American Chemical Society 78, 4850, 1956; COD 4124657). The relaxed volume is 3.3% larger. In the measured cell, the relaxed fractional coordinates put every atom within 0.13 Å of its measured place. One Si atom's 2 nearest Si in the measured crystal lie at a mean of 2.49 Å, and in the relaxed one the same atoms lie at a mean of 2.65 Å. Either the calculation or the measurement may be at fault, since published coordinates are often much less sure than the cell."], "notes_on_the_results": {"notes": ["Relaxed ThSi: space group Pnma, 8 atoms in the primitive cell, 24.86 Å³ per atom, 8.69 g/cm³", "Neighbours: Th has 7 Si at 3.07 to 3.24 Å and 6 Th (4 at 3.80 and 2 at 3.85 Å). Si has 2 Si at 2.66 Å (104° apart) and 7 Th at 3.07 to 3.24 Å.", "Formation energy: −0.622 eV per atom, from fcc Th (space group Fm-3m) and Si (space group Fd-3m).", "Magnetism: no moments. No lower state came from starting with parallel spins.", "Band gap (rVV10): none, so it is a metal. The density of states at the Fermi level, averaged over about 0.1 eV, is 0.62 per eV per atom."]}, "run_times": {"this_calculation": ["VASP, rVV10 single point, 4 runs (8 atoms): from 29 s (45 k-points, spin-polarised, light settings) to 54 s (240 k-points) on 16 vCPUs (AMD EPYC), summing to 3.0 min.", "The learned potential PET-OMat, finite-difference Hessian to precondition DFT's relaxation, 2 runs (8 atoms): 9 s each on 4 vCPUs (Intel Xeon).", "VASP, rVV10 relaxation, 2 runs (8 atoms): 2.9 min (96 k-points, 4 steps) and 3.6 min (240 k-points, 3 steps) on 16 vCPUs (AMD EPYC).", "VASP, rVV10 single point with band energies (8 atoms, 240 k-points, bands at 135 k-points): 1.8 min on 16 vCPUs (Intel Xeon).", "Together these used 3.0 vCPU-hours."]}}